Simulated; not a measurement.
{"formula": "C12H14CoN4O6", "space_group": "P-1", "property": "Bader charges", "method": {"name": "r²SCAN+rVV10, with Bader's analysis of the density", "program": "our DFT code", "known_error": "In our tests on over 100 crystals, our DFT code's and VASP's mean charges of an element differed by 0.01 e in the median, and by about 0.3 e at most, in perchlorates, where our DFT code's match a calculation with all the electrons."}, "notes": ["Sites are numbered by element in the order of the structure's list, and are given only where an element's atoms differ by 0.05 e or more.", "A Bader charge is not an oxidation state: in a salt it's usually smaller, and in an alloy it also counts how the atoms share the space.", "Our own script averages the atoms' charges, and gives any maximum of the density on a bond between two like atoms of a non-metal or metalloid to those atoms.", "The remaining notes are on the crystal's structure and ground state.", "Without a U, the gap in r²SCAN+rVV10 of a compound with moments on an open d shell can be several times too narrow.", "r²SCAN+rVV10 can choose the wrong magnetic order, or give one to a crystal that really has none."], "caution": "The crystal's structure or ground state is in some doubt; see the notes after the results.", "values": {"mean_charges_e": {"Co": 1.44, "C": 0.66, "O": -1.26, "N": -1.29, "H": 0.24}, "charges_of_unlike_sites_e": {"C1": 0.51, "C2": 0.6, "C3": 1.75, "C4": 0.55, "C5": 0.58, "C6": -0.03, "N1": -1.31, "N2": -1.26, "H1": 0.11, "H2": 0.14, "H3": 0.04, "H4": 0.65, "H5": 0.08, "H6": 0.04, "H7": 0.64}, "mean_basin_volumes_Å3": {"Co": 9.2, "C": 8.4, "O": 16.2, "N": 14.2, "H": 5.0}}, "structure": {"cell": {"a": 4.995, "b": 6.274, "c": 12.12, "alpha": 104.42, "beta": 90.32, "gamma": 112.39}, "sites": [["Co", "1a", 0, 0, 0], ["C", "2i", 0.007, 0.1114, 0.7834], ["C", "2i", 0.0474, 0.1109, 0.6702], ["C", "2i", 0.1484, 0.7519, 0.1442], ["C", "2i", 0.2216, 0.8437, 0.7691], ["C", "2i", 0.2596, 0.8428, 0.6548], ["C", "2i", 0.3939, 0.6882, 0.5837], ["O", "2i", 0.1708, 0.7733, 0.0422], ["O", "2i", 0.2485, 0.6339, 0.1874], ["O", "2i", 0.3916, 0.2907, 0.0712], ["N", "2i", 0.0973, 0.9775, 0.8326], ["N", "2i", 0.1728, 0.978, 0.6058], ["H", "2i", 0.03, 0.7835, 0.3699], ["H", "2i", 0.2971, 0.7384, 0.8098], ["H", "2i", 0.2246, 0.5258, 0.5285], ["H", "2i", 0.3659, 0.4415, 0.1072], ["H", "2i", 0.5354, 0.7824, 0.5279], ["H", "2i", 0.4838, 0.3683, 0.3629], ["H", "2i", 0.5587, 0.3134, 0.0267]], "relaxed_in": "r²SCAN+rVV10", "starting_structure": "a measured one from the Crystallography Open Database"}, "ground_state": {"method": "r²SCAN+rVV10", "program": "our DFT code", "energy_above_hull_meV_per_atom": 177, "magnetic_order": "ferromagnetic", "kind_of_order_is_decided_in_this_method": false}, "notes_on_the_results": {"notes": ["The remaining notes are on the crystal's structure and ground state.", "Its volume ends 8% smaller than in the measured structure from which it began. The calculation leaves out thermal and zero-point expansion.", "The magnetic order is undecided, since the lowest states are too close to rank with confidence.", "With one of its ions in another spin state, the crystal lies about as low, and the real one may be in that state."]}, "run_times": {"this_property": ["Our DFT code, r²SCAN+rVV10 single point with Bader charges (37 atoms, 144 k-points, spin-polarised): 2.6 min on 16 vCPUs (Intel Xeon)."]}}